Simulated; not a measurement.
{"material": "La₃Se₄ on CdSe(0001)", "family": "metallic compounds on III–V and II–VI semiconductors", "design": {"semiconductor": "CdSe", "face": "(0001)", "contact": "La3Se4"}, "name": "La₃Se₄ on CdSe(0001)", "semiconductor": "CdSe", "semiconductor_face": "(0001)", "contact": "La3Se4", "contact_structure": "relaxed from COD 1537932", "contact_space_group": "I-43d", "spin": "none, so any magnetic order is left out", "terminating_element": null, "segregated_element": null, "method": "Periodic cells of alternating semiconductor and contact, each with two interfaces and its own orientation of the contact, which takes the strain. The learned potential PET-MAD chose each cell's endings and arrangement. Our DFT code then relaxed all but the semiconductor's middle in r²SCAN (PAW, 480 eV). A barrier joins r²SCAN's Fermi level to the bulk's HSE06 band edges through the electrostatic potential in that middle, with spin–orbit coupling in the valence edge. It is the named face's, and the interface energy is the mean of that face's and the opposite one's. The interface energy is against the bulk semiconductor and the strained contact, whose strain energy is the learned potential's, at the chemical potentials given, which are in the middle of any range that is left free, and against the pure element for any added atoms. That with no reservoir has each cell at the potentials that favour it least, of those that the two crystals allow. A relaxation has settled once its forces are under 0.12 eV/Å and the next step promises under 0.03 eV, or once they are under 0.35 eV/Å and two steps have gained under 0.03 eV.", "check_against_measurements": {"summary": "This method failed its comparison with measurements on such contacts. Against 47 published barriers of cleanly laid contacts on III–V crystals, nearly all pure metals and two on an antimony-covered face, it was 0.30 eV off (root mean square), and 0.19 eV too low on average. The difference between two contacts on one crystal was 0.22 eV off, which is worse than the 0.17 eV of predicting none, though the difference between two semiconductors under one metal did beat that. These compounds, the ordered alloys and interface energies are unchecked. So these values are this method's, and aren't known to be a real contact's.", "properties": {}}, "notes": ["on this polar face the barrier is rough, as the potential's slope in the semiconductor's middle is followed in a straight line to the face", "every interface is clean and at 0 K; the search lets the outer 3 to 4 Å of each crystal mix, which for a reactive metal can take up most or all of the contact, as that may be only 11 Å thick", "the search is short and can miss the lowest arrangement, and the barriers have no image lowering or band bending", "the k-mesh is shifted to leave out the zone's centre, so states at a band's very edge aren't sampled; a negative barrier means that the Fermi level lies in the band, and its size is rough", "VASP supplied the band edges' small steps from the k-mesh to the true extrema, and the spin–orbit shift", "the search could add or remove outer atoms, so the element that meets the contact needn't be the one that usually ends this face", "the comparison with measurements above has no II–VI crystal; in a separate one, electron barriers on ZnS, ZnTe and CdTe were nearly 0.4 eV too low"], "caution": "Some of these results are doubtful; see the notes after them.", "electron_barrier_eV": -0.34, "hole_barrier_eV": 1.75, "hse06_band_gap_eV": 1.41, "interface_energy_J_per_m2": 0.03, "interface_energy_with_no_reservoir_J_per_m2": 0.16, "values_are": "means over the cells", "cells_without_a_result": 0, "barrier_standard_error_eV": 0.2, "barrier_standard_error_is": "from these cells' scatter", "chemical_potentials_against_the_elements_eV": {"Cd": -0.76, "Se": -0.76, "La": -4.37}, "cells": [{"contact_face": "(211)", "contact_strains_percent": [1.3, -4.5], "area_angstrom2": 98.1, "formula": "Cd42La21Se72", "electron_barrier_eV": -0.54, "hole_barrier_eV": 1.95, "interface_energy_J_per_m2": 0.07, "rough_electron_barrier_at_the_opposite_face_eV": -0.39, "k_mesh": [4, 2, 1], "largest_force_eV_per_angstrom": 0.08, "relaxation_settled": true, "thickest_mixed_layer_angstrom": 0.0, "contact_atoms": 45, "contact_atoms_over_3.6_angstrom_from_the_semiconductors": 30, "structure_from_the_learned_potential": {"lattice_angstrom": [[0.0, 7.528, 0.0], [-13.038, 0.0, 0.0], [0.017, 1.648, 39.51]], "species": ["Se", "Se", "La", "La", "La", "La", "Se", "Se", "Se", "Se", "Se", "Se", "La", "La", "La", "Se", "Se", "Se", "Se", "Se", "Se", "Cd", "Cd", "Cd", "Cd", "Cd", "Cd", "Se", "Se", "Se", "Se", "Se", "Se", "Cd", "Cd", "Cd", "Cd", "Cd", "Cd", "Se", "Se", "Se", "Se", "Se", "Se", "Cd", "Cd", "Cd", "Cd", "Cd", "Cd", "Se", "Se", "Se", "Se", "Se", "Se", "Cd", "Cd", "Cd", "Cd", "Cd", "Cd", "Se", "Se", "Se", "Se", "Se", "Se", "Cd", "Cd", "Cd", "Cd", "Cd", "Cd", "Se", "Se", "Se", "Se", "Se", "Se", "Cd", "Cd", "Cd", "Cd", "Cd", "Cd", "Se", "Se", "Se", "Se", "Se", "Se", "Cd", "Cd", "Cd", "Cd", "Cd", "Cd", "Se", "Se", "Se", "Se", "Se", "Se", "La", "La", "La", "La", "Se", "Se", "La", "La", "Se", "Se", "Se", "Se", "Se", "Se", "La", "La", "Se", "Se", "La", "La", "La", "La", "Se", "Se", "Se", "Se", "Se", "Se", "La", "La"], "cartesian_positions_angstrom": [[-9.548, 5.141, -18.313], [-1.301, 1.343, -18.302], [-12.838, 4.071, -18.24], [-11.031, 0.325, -18.222], [-4.016, 2.812, -17.945], [-6.906, 6.725, -17.893], [-8.565, 1.336, -16.908], [-2.303, 4.86, -16.78], [-4.326, 0.224, -16.458], [-6.477, 4.124, -16.446], [-12.084, 6.086, -16.145], [-11.813, 2.338, -16.128], [-9.64, 4.115, -15.407], [-1.052, 0.502, -15.356], [-4.41, 5.277, -14.66], [-4.358, 2.683, -13.045], [-8.737, 2.531, -12.971], [-0.119, 2.301, -12.883], [-2.162, 6.365, -12.926], [-10.735, 6.053, -12.914], [-6.482, 6.373, -12.908], [-8.754, 7.54, -11.98], [-6.614, 3.811, -11.941], [-4.349, 0.218, -11.906], [-10.957, 3.591, -11.87], [-2.157, 3.674, -11.89], [-12.797, 7.39, -11.848], [-8.682, 0.017, -9.332], [-4.342, 0.052, -9.3], [-6.536, 3.785, -9.314], [-2.175, 3.79, -9.281], [-10.888, 3.728, -9.259], [-13.009, 7.488, -9.257], [-10.812, 6.25, -8.4], [-13.059, 2.488, -8.397], [-6.52, 6.295, -8.412], [-8.69, 2.504, -8.4], [-2.183, 6.296, -8.399], [-4.364, 2.558, -8.396], [-10.865, 6.273, -5.757], [-13.038, 2.509, -5.757], [-6.519, 6.273, -5.757], [-8.692, 2.509, -5.757], [-2.173, 6.273, -5.757], [-4.346, 2.509, -5.757], [-8.692, 7.528, -4.877], [-10.865, 3.764, -4.877], [-4.346, 7.528, -4.877], [-6.519, 3.764, -4.877], [0.0, 0.0, -4.877], [-2.173, 3.764, -4.877], [-8.692, 7.528, -2.212], [-10.865, 3.764, -2.212], [-4.346, 7.528, -2.212], [-6.519, 3.764, -2.212], [0.0, 0.0, -2.212], [-2.173, 3.764, -2.212], [-10.865, 6.273, -1.332], [-13.038, 2.509, -1.332], [-6.519, 6.273, -1.332], [-8.692, 2.509, -1.332], [-2.173, 6.273, -1.332], [-4.346, 2.509, -1.332], [-10.865, 6.273, 1.332], [-13.038, 2.509, 1.332], [-6.519, 6.273, 1.332], [-8.692, 2.509, 1.332], [-2.173, 6.273, 1.332], [-4.346, 2.509, 1.332], [-8.692, 7.528, 2.212], [-10.865, 3.764, 2.212], [-4.346, 7.528, 2.212], [-6.519, 3.764, 2.212], [0.0, 0.0, 2.212], [-2.173, 3.764, 2.212], [-8.692, 7.528, 4.877], [-10.865, 3.764, 4.877], [-4.346, 7.528, 4.877], [-6.519, 3.764, 4.877], [0.0, 0.0, 4.877], [-2.173, 3.764, 4.877], [-10.865, 6.273, 5.757], [-13.038, 2.509, 5.757], [-6.519, 6.273, 5.757], [-8.692, 2.509, 5.757], [-2.173, 6.273, 5.757], [-4.346, 2.509, 5.757], [-10.877, 6.17, 8.375], [-13.034, 2.414, 8.374], [-6.5, 6.287, 8.354], [-8.703, 2.611, 8.771], [-2.151, 6.382, 8.706], [-4.353, 2.523, 8.357], [-8.731, 7.49, 9.051], [-2.135, 3.749, 9.069], [-4.44, 0.087, 9.299], [-6.4, 3.857, 9.307], [-11.18, 3.82, 9.652], [-12.751, 0.05, 9.635], [-12.755, 5.441, 11.54], [-11.198, 1.662, 11.53], [-8.686, 6.689, 11.601], [-2.192, 2.935, 11.618], [-5.14, 0.04, 11.912], [-5.732, 3.807, 11.931], [-8.15, 1.97, 12.134], [-2.771, 5.715, 12.257], [-12.839, 3.147, 13.466], [-11.073, 6.913, 13.459], [-1.277, 0.377, 13.62], [-9.599, 4.143, 13.583], [-6.959, 5.745, 13.794], [-3.924, 1.968, 13.789], [-8.642, 0.525, 15.027], [-2.217, 4.256, 15.088], [-4.552, 6.786, 15.36], [-6.279, 3.029, 15.385], [-11.954, 5.231, 15.936], [-11.949, 1.468, 15.941], [-9.477, 3.226, 16.322], [-1.377, 6.989, 16.366], [-3.058, 1.725, 17.403], [-7.789, 5.514, 17.306], [-6.283, 0.722, 17.302], [-4.559, 4.494, 17.308], [-0.459, 3.226, 17.846], [-10.392, 7.01, 17.815], [-8.663, 1.72, 18.866], [-2.191, 5.466, 18.931], [-12.866, 0.49, 19.216], [-11.013, 4.272, 19.205], [-5.438, 2.725, 19.647], [-5.432, 6.509, 19.678], [-2.954, 0.719, 20.276], [-7.899, 4.546, 20.184]]}, "structure_relaxed_in_r2scan": {"lattice_angstrom": [[0.0, 7.528, 0.0], [-13.038, 0.0, 0.0], [0.004, 1.624, 39.47]], "species": ["Se", "Se", "La", "La", "La", "La", "Se", "Se", "Se", "Se", "Se", "Se", "La", "La", "La", "Se", "Se", "Se", "Se", "Se", "Se", "Cd", "Cd", "Cd", "Cd", "Cd", "Cd", "Se", "Se", "Se", "Se", "Se", "Se", "Cd", "Cd", "Cd", "Cd", "Cd", "Cd", "Se", "Se", "Se", "Se", "Se", "Se", "Cd", "Cd", "Cd", "Cd", "Cd", "Cd", "Se", "Se", "Se", "Se", "Se", "Se", "Cd", "Cd", "Cd", "Cd", "Cd", "Cd", "Se", "Se", "Se", "Se", "Se", "Se", "Cd", "Cd", "Cd", "Cd", "Cd", "Cd", "Se", "Se", "Se", "Se", "Se", "Se", "Cd", "Cd", "Cd", "Cd", "Cd", "Cd", "Se", "Se", "Se", "Se", "Se", "Se", "Cd", "Cd", "Cd", "Cd", "Cd", "Cd", "Se", "Se", "Se", "Se", "Se", "Se", "La", "La", "La", "La", "Se", "Se", "La", "La", "Se", "Se", "Se", "Se", "Se", "Se", "La", "La", "Se", "Se", "La", "La", "La", "La", "Se", "Se", "Se", "Se", "Se", "Se", "La", "La"], "cartesian_positions_angstrom": [[-9.552, 5.161, -18.351], [-1.27, 1.355, -18.329], [-12.852, 4.078, -18.23], [-11.026, 0.332, -18.226], [-3.97, 2.841, -17.993], [-6.891, 6.76, -17.898], [-8.579, 1.346, -16.864], [-2.26, 4.9, -16.731], [-4.287, 0.259, -16.431], [-6.501, 4.147, -16.449], [-12.034, 6.074, -16.125], [-11.849, 2.316, -16.1], [-9.626, 4.052, -15.473], [-1.101, 0.416, -15.43], [-4.412, 5.262, -14.702], [-4.377, 2.677, -13.032], [-8.741, 2.534, -12.949], [-0.124, 2.31, -12.887], [-2.174, 6.34, -12.907], [-10.752, 6.06, -12.904], [-6.471, 6.375, -12.886], [-8.755, 7.533, -12.019], [-6.604, 3.819, -11.954], [-4.34, 0.202, -11.926], [-10.968, 3.6, -11.889], [-2.17, 3.674, -11.918], [-12.824, 7.405, -11.88], [-8.684, 0.009, -9.343], [-4.337, 0.046, -9.297], [-6.542, 3.784, -9.307], [-2.182, 3.783, -9.284], [-10.892, 3.722, -9.256], [-13.008, 7.484, -9.26], [-10.813, 6.245, -8.411], [-13.068, 2.481, -8.406], [-6.521, 6.299, -8.424], [-8.695, 2.493, -8.41], [-2.178, 6.29, -8.409], [-4.368, 2.554, -8.405], [-10.865, 6.273, -5.757], [-13.038, 2.509, -5.757], [-6.519, 6.273, -5.757], [-8.692, 2.509, -5.757], [-2.173, 6.273, -5.757], [-4.346, 2.509, -5.757], [-8.692, 7.528, -4.877], [-10.865, 3.764, -4.877], [-4.346, 7.528, -4.877], [-6.519, 3.764, -4.877], [0.0, 0.0, -4.877], [-2.173, 3.764, -4.877], [-8.692, 7.528, -2.212], [-10.865, 3.764, -2.212], [-4.346, 7.528, -2.212], [-6.519, 3.764, -2.212], [0.0, 0.0, -2.212], [-2.173, 3.764, -2.212], [-10.865, 6.273, -1.332], [-13.038, 2.509, -1.332], [-6.519, 6.273, -1.332], [-8.692, 2.509, -1.332], [-2.173, 6.273, -1.332], [-4.346, 2.509, -1.332], [-10.865, 6.273, 1.332], [-13.038, 2.509, 1.332], [-6.519, 6.273, 1.332], [-8.692, 2.509, 1.332], [-2.173, 6.273, 1.332], [-4.346, 2.509, 1.332], [-8.692, 7.528, 2.212], [-10.865, 3.764, 2.212], [-4.346, 7.528, 2.212], [-6.519, 3.764, 2.212], [0.0, 0.0, 2.212], [-2.173, 3.764, 2.212], [-8.692, 7.528, 4.877], [-10.865, 3.764, 4.877], [-4.346, 7.528, 4.877], [-6.519, 3.764, 4.877], [0.0, 0.0, 4.877], [-2.173, 3.764, 4.877], [-10.865, 6.273, 5.757], [-13.038, 2.509, 5.757], [-6.519, 6.273, 5.757], [-8.692, 2.509, 5.757], [-2.173, 6.273, 5.757], [-4.346, 2.509, 5.757], [-10.88, 6.184, 8.368], [-13.028, 2.427, 8.369], [-6.499, 6.326, 8.349], [-8.684, 2.633, 8.763], [-2.166, 6.402, 8.682], [-4.346, 2.562, 8.351], [-8.744, 7.517, 9.083], [-2.114, 3.78, 9.1], [-4.44, 0.131, 9.326], [-6.391, 3.901, 9.332], [-11.146, 3.815, 9.655], [-12.783, 0.042, 9.63], [-12.766, 5.445, 11.527], [-11.176, 1.668, 11.517], [-8.701, 6.686, 11.614], [-2.18, 2.936, 11.626], [-5.193, 0.076, 11.924], [-5.682, 3.843, 11.944], [-8.084, 1.943, 12.226], [-2.835, 5.693, 12.346], [-12.813, 3.161, 13.466], [-11.098, 6.924, 13.464], [-1.265, 0.368, 13.615], [-9.612, 4.124, 13.593], [-6.989, 5.722, 13.839], [-3.9, 1.952, 13.826], [-8.647, 0.515, 15.056], [-2.207, 4.244, 15.099], [-4.544, 6.761, 15.316], [-6.297, 3.016, 15.348], [-11.958, 5.205, 15.913], [-11.937, 1.439, 15.908], [-9.484, 3.221, 16.365], [-1.376, 6.968, 16.384], [-3.075, 1.712, 17.349], [-7.76, 5.506, 17.291], [-6.271, 0.724, 17.292], [-4.555, 4.476, 17.315], [-0.484, 3.201, 17.826], [-10.365, 6.993, 17.818], [-8.67, 1.724, 18.88], [-2.183, 5.473, 18.932], [-12.872, 0.486, 19.182], [-11.024, 4.274, 19.178], [-5.453, 2.676, 19.613], [-5.428, 6.487, 19.647], [-2.968, 0.699, 20.256], [-7.854, 4.532, 20.196]]}}, {"contact_face": "(110)", "contact_strains_percent": [4.4, -6.5], "area_angstrom2": 114.5, "formula": "Cd56La28Se96", "electron_barrier_eV": -0.14, "hole_barrier_eV": 1.56, "interface_energy_J_per_m2": -0.02, "rough_electron_barrier_at_the_opposite_face_eV": -0.53, "k_mesh": [4, 2, 1], "largest_force_eV_per_angstrom": 0.074, "relaxation_settled": true, "thickest_mixed_layer_angstrom": 0.8, "contact_atoms": 68, "contact_atoms_over_3.6_angstrom_from_the_semiconductors": 55, "structure_from_the_learned_potential": {"lattice_angstrom": [[0.0, 7.528, 0.0], [-15.211, -3.764, 0.0], [-5.291, -1.58, 45.35]], "species": ["La", "La", "Se", "Se", "Se", "Se", "Se", "Se", "Se", "Se", "La", "La", "Cd", "La", "Se", "Se", "Se", "Se", "Se", "Se", "Se", "Cd", "Cd", "Cd", "Cd", "Cd", "Cd", "Cd", "Se", "Se", "Se", "Se", "Se", "Se", "Se", "Cd", "Cd", "Cd", "Cd", "Cd", "Cd", "Cd", "Se", "Se", "Se", "Se", "Se", "Se", "Se", "Cd", "Cd", "Cd", "Cd", "Cd", "Cd", "Cd", "Se", "Se", "Se", "Se", "Se", "Se", "Se", "Cd", "Cd", "Cd", "Cd", "Cd", "Cd", "Cd", "Se", "Se", "Se", "Se", "Se", "Se", "Se", "Cd", "Cd", "Cd", "Cd", "Cd", "Cd", "Cd", "Se", "Se", "Se", "Se", "Se", "Se", "Se", "Cd", "Cd", "Cd", "Cd", "Cd", "Cd", "Cd", "Se", "Se", "Se", "Se", "Se", "Se", "Se", "Cd", "Cd", "Cd", "Cd", "Cd", "Cd", "Cd", "Se", "Se", "Se", "Se", "Se", "Se", "Cd", "Se", "Cd", "Cd", "Cd", "Cd", "Cd", "La", "Se", "Se", "Se", "Se", "Se", "Se", "La", "La", "Se", "Se", "La", "La", "La", "La", "Se", "Se", "Se", "Se", "Se", "Se", "La", "La", "Se", "Se", "La", "La", "Se", "Se", "La", "La", "Se", "Se", "Se", "Se", "La", "La", "Se", "Se", "La", "La", "Se", "Se", "La", "La", "Se", "Se", "Se", "Se", "La", "La", "Se", "Se", "La", "La"], "cartesian_positions_angstrom": [[-7.531, 2.04, -17.565], [-15.007, 0.094, -17.612], [-2.706, 5.161, -17.419], [-10.285, 3.38, -16.928], [-5.037, 0.406, -16.722], [-12.605, -1.373, -16.621], [-1.238, 1.388, -16.646], [-8.965, -0.258, -16.428], [-14.158, 2.203, -15.886], [-6.363, 4.11, -15.903], [-3.748, 2.809, -15.769], [-11.483, 1.064, -15.159], [-1.573, 6.557, -15.376], [-8.9, 4.971, -14.629], [-15.172, -1.271, -13.145], [-8.806, 2.512, -12.946], [-6.682, -1.263, -12.938], [-10.898, -1.158, -12.882], [-2.156, 6.215, -12.89], [-4.324, 2.498, -12.876], [-12.872, 2.424, -12.763], [-15.123, -3.694, -12.081], [-4.404, -0.058, -12.05], [-6.5, 3.777, -11.941], [-2.007, 3.612, -11.949], [-13.287, -0.051, -11.819], [-8.701, 0.027, -11.8], [-10.885, 3.762, -11.723], [-15.224, 3.769, -9.402], [-4.337, -0.019, -9.384], [-6.493, 3.759, -9.316], [-2.169, 3.764, -9.322], [-13.073, 0.003, -9.228], [-8.67, 0.042, -9.214], [-10.864, 3.817, -9.152], [-15.248, -1.295, -8.393], [-10.867, -1.176, -8.38], [-13.098, 2.538, -8.404], [-6.473, -1.259, -8.404], [-8.655, 2.561, -8.381], [-2.159, 6.28, -8.419], [-4.32, 2.474, -8.419], [-15.211, -1.255, -5.757], [-10.865, -1.255, -5.757], [-13.038, 2.509, -5.757], [-6.519, -1.255, -5.757], [-8.692, 2.509, -5.757], [-2.173, 6.273, -5.757], [-4.346, 2.509, -5.757], [-13.038, 0.0, -4.877], [-8.692, 0.0, -4.877], [-10.865, 3.764, -4.877], [-4.346, 0.0, -4.877], [-6.519, 3.764, -4.877], [0.0, 0.0, -4.877], [-2.173, 3.764, -4.877], [-13.038, 0.0, -2.212], [-8.692, 0.0, -2.212], [-10.865, 3.764, -2.212], [-4.346, 0.0, -2.212], [-6.519, 3.764, -2.212], [0.0, 0.0, -2.212], [-2.173, 3.764, -2.212], [-15.211, -1.255, -1.332], [-10.865, -1.255, -1.332], [-13.038, 2.509, -1.332], [-6.519, -1.255, -1.332], [-8.692, 2.509, -1.332], [-2.173, 6.273, -1.332], [-4.346, 2.509, -1.332], [-15.211, -1.255, 1.332], [-10.865, -1.255, 1.332], [-13.038, 2.509, 1.332], [-6.519, -1.255, 1.332], [-8.692, 2.509, 1.332], [-2.173, 6.273, 1.332], [-4.346, 2.509, 1.332], [-13.038, 0.0, 2.212], [-8.692, 0.0, 2.212], [-10.865, 3.764, 2.212], [-4.346, 0.0, 2.212], [-6.519, 3.764, 2.212], [0.0, 0.0, 2.212], [-2.173, 3.764, 2.212], [-13.038, 0.0, 4.877], [-8.692, 0.0, 4.877], [-10.865, 3.764, 4.877], [-4.346, 0.0, 4.877], [-6.519, 3.764, 4.877], [0.0, 0.0, 4.877], [-2.173, 3.764, 4.877], [-15.211, -1.255, 5.757], [-10.865, -1.255, 5.757], [-13.038, 2.509, 5.757], [-6.519, -1.255, 5.757], [-8.692, 2.509, 5.757], [-2.173, 6.273, 5.757], [-4.346, 2.509, 5.757], [-15.274, -1.19, 8.44], [-10.86, -1.264, 8.418], [-13.052, 2.496, 8.413], [-6.476, -1.209, 8.397], [-8.712, 2.538, 8.438], [-2.179, 6.168, 8.448], [-4.263, 2.46, 8.4], [-6.439, 3.77, 9.058], [-0.039, 0.028, 9.162], [-13.047, -0.024, 9.272], [-8.675, -0.007, 9.237], [-10.925, 3.772, 9.327], [-4.282, -0.022, 9.351], [-2.226, 3.722, 9.582], [-6.213, 3.807, 11.705], [-0.038, 0.153, 11.805], [-12.876, -0.024, 11.946], [-8.593, 0.03, 11.903], [-10.951, 3.708, 12.02], [-4.234, 0.047, 12.004], [-8.552, 2.668, 12.224], [-2.353, 3.634, 12.274], [-13.283, 2.469, 12.753], [-6.411, -1.282, 12.744], [-15.102, -1.142, 12.845], [-10.715, -1.311, 12.822], [-2.029, 6.274, 12.918], [-4.803, 2.285, 13.963], [-0.011, 5.257, 14.606], [-7.61, 3.258, 14.719], [-14.016, -2.13, 15.381], [-6.324, -0.218, 15.321], [-2.465, 0.727, 15.243], [-9.929, -1.315, 15.386], [-8.999, 1.322, 16.281], [-1.204, 3.22, 16.282], [-4.117, 4.407, 16.299], [-11.783, 2.629, 16.571], [-14.85, 3.099, 16.93], [-7.329, 5.032, 16.905], [-4.034, -0.29, 17.435], [-11.784, -2.051, 17.439], [-6.07, 2.025, 17.919], [-13.761, 0.24, 18.018], [-1.75, 5.386, 18.682], [-9.258, 3.463, 18.736], [-1.839, 1.57, 18.766], [-9.461, -0.318, 18.791], [-4.098, 3.57, 19.439], [-11.718, 1.75, 19.51], [-13.759, 4.097, 19.705], [-6.089, 5.938, 19.592], [-15.114, -0.609, 20.375], [-7.446, 1.253, 20.308], [-11.752, -1.09, 21.25], [-4.129, 0.796, 21.226], [-1.333, 7.069, 21.095], [-8.958, 5.167, 21.11], [-2.61, 4.458, 22.034], [-10.236, 2.564, 22.077], [-14.001, 1.598, 22.075], [-6.401, 3.48, 22.029], [-12.802, 4.231, 22.922], [-5.152, 6.102, 22.883], [-0.413, 1.732, 23.002], [-7.989, -0.155, 22.971], [-11.307, 0.355, 23.76], [-3.623, 2.238, 23.746], [-9.948, 4.98, 24.475], [-2.306, 6.869, 24.595], [-0.341, 4.512, 24.448], [-7.901, 2.626, 24.447], [-13.262, -1.278, 25.389], [-5.614, 0.621, 25.291], [-13.331, 2.568, 25.49], [-5.601, 4.444, 25.396], [-0.418, 0.772, 26.554], [-7.958, -1.15, 26.28], [-9.909, 1.276, 26.202], [-2.3, 3.218, 26.231], [-11.214, 4.125, 27.033], [-3.636, 6.042, 27.165]]}, "structure_relaxed_in_r2scan": {"lattice_angstrom": [[0.0, 7.528, 0.0], [-15.211, -3.764, 0.0], [-5.37, -1.569, 45.494]], "species": ["La", "La", "Se", "Se", "Se", "Se", "Se", "Se", "Se", "Se", "La", "La", "Cd", "La", "Se", "Se", "Se", "Se", "Se", "Se", "Se", "Cd", "Cd", "Cd", "Cd", "Cd", "Cd", "Cd", "Se", "Se", "Se", "Se", "Se", "Se", "Se", "Cd", "Cd", "Cd", "Cd", "Cd", "Cd", "Cd", "Se", "Se", "Se", "Se", "Se", "Se", "Se", "Cd", "Cd", "Cd", "Cd", "Cd", "Cd", "Cd", "Se", "Se", "Se", "Se", "Se", "Se", "Se", "Cd", "Cd", "Cd", "Cd", "Cd", "Cd", "Cd", "Se", "Se", "Se", "Se", "Se", "Se", "Se", "Cd", "Cd", "Cd", "Cd", "Cd", "Cd", "Cd", "Se", "Se", "Se", "Se", "Se", "Se", "Se", "Cd", "Cd", "Cd", "Cd", "Cd", "Cd", "Cd", "Se", "Se", "Se", "Se", "Se", "Se", "Se", "Cd", "Cd", "Cd", "Cd", "Cd", "Cd", "Cd", "Se", "Se", "Se", "Se", "Se", "Se", "Cd", "Se", "Cd", "Cd", "Cd", "Cd", "Cd", "La", "Se", "Se", "Se", "Se", "Se", "Se", "La", "La", "Se", "Se", "La", "La", "La", "La", "Se", "Se", "Se", "Se", "Se", "Se", "La", "La", "Se", "Se", "La", "La", "Se", "Se", "La", "La", "Se", "Se", "Se", "Se", "La", "La", "Se", "Se", "La", "La", "Se", "Se", "La", "La", "Se", "Se", "Se", "Se", "La", "La", "Se", "Se", "La", "La"], "cartesian_positions_angstrom": [[-7.642, 1.999, -17.641], [-15.037, 0.083, -17.72], [-2.713, 5.162, -17.43], [-10.326, 3.404, -16.802], [-5.104, 0.385, -16.9], [-12.68, -1.395, -16.662], [-1.276, 1.38, -16.709], [-9.042, -0.206, -16.34], [-14.207, 2.184, -15.927], [-6.391, 4.089, -16.008], [-3.797, 2.762, -15.913], [-11.562, 1.06, -15.229], [-1.611, 6.551, -15.41], [-8.863, 4.96, -14.652], [-15.145, -1.26, -13.101], [-8.746, 2.53, -12.899], [-6.637, -1.257, -12.936], [-10.886, -1.18, -12.867], [-2.136, 6.241, -12.869], [-4.294, 2.512, -12.935], [-12.877, 2.437, -12.758], [-15.115, -3.69, -12.09], [-4.377, -0.028, -12.082], [-6.461, 3.779, -11.972], [-2.015, 3.635, -11.982], [-13.235, -0.036, -11.819], [-8.686, 0.022, -11.845], [-10.86, 3.765, -11.757], [-15.214, 3.763, -9.386], [-4.329, -0.011, -9.39], [-6.477, 3.763, -9.32], [-2.165, 3.762, -9.327], [-13.059, -0.0, -9.209], [-8.661, 0.032, -9.231], [-10.85, 3.805, -9.163], [-15.244, -1.297, -8.407], [-10.852, -1.19, -8.389], [-13.082, 2.54, -8.412], [-6.462, -1.256, -8.417], [-8.639, 2.552, -8.395], [-2.159, 6.278, -8.434], [-4.315, 2.475, -8.425], [-15.211, -1.255, -5.757], [-10.865, -1.255, -5.757], [-13.038, 2.509, -5.757], [-6.519, -1.255, -5.757], [-8.692, 2.509, -5.757], [-2.173, 6.273, -5.757], [-4.346, 2.509, -5.757], [-13.038, 0.0, -4.877], [-8.692, 0.0, -4.877], [-10.865, 3.764, -4.877], [-4.346, 0.0, -4.877], [-6.519, 3.764, -4.877], [0.0, 0.0, -4.877], [-2.173, 3.764, -4.877], [-13.038, 0.0, -2.212], [-8.692, 0.0, -2.212], [-10.865, 3.764, -2.212], [-4.346, 0.0, -2.212], [-6.519, 3.764, -2.212], [0.0, 0.0, -2.212], [-2.173, 3.764, -2.212], [-15.211, -1.255, -1.332], [-10.865, -1.255, -1.332], [-13.038, 2.509, -1.332], [-6.519, -1.255, -1.332], [-8.692, 2.509, -1.332], [-2.173, 6.273, -1.332], [-4.346, 2.509, -1.332], [-15.211, -1.255, 1.332], [-10.865, -1.255, 1.332], [-13.038, 2.509, 1.332], [-6.519, -1.255, 1.332], [-8.692, 2.509, 1.332], [-2.173, 6.273, 1.332], [-4.346, 2.509, 1.332], [-13.038, 0.0, 2.212], [-8.692, 0.0, 2.212], [-10.865, 3.764, 2.212], [-4.346, 0.0, 2.212], [-6.519, 3.764, 2.212], [0.0, 0.0, 2.212], [-2.173, 3.764, 2.212], [-13.038, 0.0, 4.877], [-8.692, 0.0, 4.877], [-10.865, 3.764, 4.877], [-4.346, 0.0, 4.877], [-6.519, 3.764, 4.877], [0.0, 0.0, 4.877], [-2.173, 3.764, 4.877], [-15.211, -1.255, 5.757], [-10.865, -1.255, 5.757], [-13.038, 2.509, 5.757], [-6.519, -1.255, 5.757], [-8.692, 2.509, 5.757], [-2.173, 6.273, 5.757], [-4.346, 2.509, 5.757], [-15.267, -1.181, 8.429], [-10.861, -1.256, 8.408], [-13.056, 2.502, 8.404], [-6.485, -1.192, 8.383], [-8.715, 2.554, 8.428], [-2.188, 6.188, 8.437], [-4.263, 2.48, 8.388], [-6.438, 3.787, 9.069], [-0.043, 0.036, 9.165], [-13.042, -0.018, 9.286], [-8.682, 0.01, 9.238], [-10.932, 3.782, 9.328], [-4.295, 0.001, 9.343], [-2.221, 3.738, 9.577], [-6.259, 3.841, 11.705], [-0.04, 0.174, 11.796], [-12.882, 0.003, 11.947], [-8.615, 0.057, 11.888], [-10.984, 3.743, 12.012], [-4.245, 0.055, 11.982], [-8.589, 2.694, 12.261], [-2.359, 3.652, 12.251], [-13.291, 2.497, 12.778], [-6.428, -1.243, 12.744], [-15.115, -1.126, 12.86], [-10.732, -1.277, 12.861], [-2.04, 6.291, 12.916], [-4.816, 2.313, 13.961], [-0.012, 5.24, 14.582], [-7.642, 3.248, 14.736], [-13.993, -2.151, 15.356], [-6.316, -0.215, 15.324], [-2.468, 0.754, 15.196], [-9.903, -1.301, 15.398], [-8.949, 1.307, 16.382], [-1.174, 3.206, 16.313], [-4.121, 4.381, 16.28], [-11.756, 2.611, 16.583], [-14.79, 3.07, 16.931], [-7.302, 5.008, 16.946], [-4.02, -0.293, 17.419], [-11.735, -2.074, 17.488], [-6.091, 2.028, 17.946], [-13.74, 0.214, 17.998], [-1.736, 5.368, 18.646], [-9.269, 3.484, 18.784], [-1.817, 1.541, 18.733], [-9.425, -0.351, 18.836], [-4.101, 3.537, 19.505], [-11.725, 1.718, 19.581], [-13.727, 4.103, 19.663], [-6.013, 5.952, 19.544], [-15.094, -0.586, 20.406], [-7.41, 1.248, 20.388], [-11.789, -1.042, 21.276], [-4.11, 0.824, 21.255], [-1.317, 7.073, 21.076], [-9.011, 5.152, 21.244], [-2.573, 4.45, 22.023], [-10.174, 2.488, 22.102], [-13.974, 1.654, 22.051], [-6.339, 3.522, 22.014], [-12.775, 4.249, 23.01], [-5.051, 6.1, 22.979], [-0.416, 1.711, 22.938], [-7.848, -0.199, 22.964], [-11.576, 0.453, 23.829], [-3.62, 2.222, 23.827], [-9.988, 5.016, 24.418], [-2.311, 6.897, 24.646], [-0.403, 4.458, 24.364], [-7.95, 2.567, 24.363], [-13.335, -1.383, 25.512], [-5.616, 0.574, 25.381], [-13.468, 2.486, 25.565], [-5.673, 4.388, 25.454], [-0.481, 0.709, 26.767], [-8.027, -1.183, 26.304], [-9.944, 1.281, 26.189], [-2.286, 3.231, 26.326], [-11.213, 4.028, 26.978], [-3.64, 5.972, 27.224]]}}], "notes_on_the_results": {"notes": ["at electron barriers under 0.16 eV the Fermi level is inside r²SCAN's own conduction band, whose electrons may hold the barrier up", "a negative interface energy may mean that the two crystals gain by reacting, or may come from where a free chemical potential was put in its range. The barrier is that of the arrangements found, and another search could give a different one", "the search could add or remove atoms at the chemical potentials given, as if from a reservoir, and the interface energy includes what that gained; had the two crystals been their only source, with pure elements left over, the same cells would give 0.16 J/m², or less if those elements reacted in turn", "the calculated gap is 0.2 to 0.4 eV narrower than the measured one"]}, "run_times": ["structure search with the learned potential PET-MAD, 2 runs (135 to 180 atoms): 774 to 823 s each on 16 vCPUs (AMD EPYC).", "r²SCAN relaxation in our DFT code (135 atoms): 399 s on 16 vCPUs (AMD EPYC).", "r²SCAN single point in our DFT code (135 atoms): 433 s on 60 vCPUs (Intel Xeon).", "r²SCAN relaxation in our DFT code (180 atoms): 1,006 s on 60 vCPUs (Intel Xeon).", "r²SCAN single point in our DFT code (180 atoms): 237 s on 60 vCPUs (AMD EPYC)."]}